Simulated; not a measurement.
{"formula": "TlAlGeS3", "space_group": "P2_1/m", "property": "point defect", "of": {"defect": "N on S's site", "site": ["S", "2e", 0.6422, 0.25, 0.3962]}, "method": {"name": "DD-RSH-CAM supercell at one k-point, with the atoms held where r²SCAN left them after a search in PBEsol, and corrected for its size", "program": "VASP 6.6.1, with our DFT code for the band gap and the permittivities, and pydefect 0.10.1 for the correction", "known_error": "Four deep acceptors' levels were 0.4 to 1.2 eV deeper than measured."}, "notes": ["The remaining notes are on the crystal's structure and ground state.", "With spin–orbit coupling a gap in r²SCAN is usually too narrow, so it needn't be nearer the real one than the gap without."], "caution": "Some of these results are doubtful; see the notes after them.", "values": {}, "structure": {"cell": {"a": 8.073, "b": 3.593, "c": 10.081, "beta": 110.19}, "sites": [["Tl", "2e", 0.2228, 0.25, 0.2556], ["Al", "2e", 0.6257, 0.25, 0.1481], ["Ge", "2e", 0.1456, 0.25, 0.5592], ["S", "2e", 0.152, 0.25, 0.7917], ["S", "2e", 0.5937, 0.25, 0.9055], ["S", "2e", 0.6422, 0.25, 0.3962]], "relaxed_in": "r²SCAN", "starting_structure": "a calculated one from the Open Quantum Materials Database"}, "ground_state": {"method": "r²SCAN", "program": "our DFT code", "energy_above_hull_meV_per_atom": 59, "magnetic_order": "none"}, "notes_on_the_results": {"notes": ["Charges from +1 to −1 were calculated, in a supercell of 48 atoms whose images lie 10.5 Å apart. There, at one mean-value k-point, away from Γ, VASP relaxed eleven defect structures with PBEsol, and then, with r²SCAN, the best at each charge that the defect held. A relaxation stops, often at its first step in the second functional, once it is predicted to gain under 4 meV more in the first or 8 meV in the second, and that gain is counted. One that runs out of steps may have up to 50 meV left. The size correction (after Kumagai and Oba) uses a static permittivity of 14 to 29 by axis. Of three sites it is on the one that is lowest at a charge of −1, by 0.52 and 0.59 eV in PBEsol. Its other charges were started only there, and on another site its levels may differ.", "VASP then ran DD-RSH-CAM on three of the defect's structures and on the perfect cell, with the atoms held. Those are the states that were stable in r²SCAN or might become so, and the hybrid hasn't tested any other charge. The valence-band top is the perfect cell's highest level, moved by r²SCAN's step from its k-point to the true top, and the gap of 1.2 eV is DD-RSH-CAM's by our DFT code. These values leave out spin–orbit coupling, which narrows the ground state's gap by 0.20 eV. DD-RSH-CAM's share of exact exchange falls from 100% at short range to 12% at long range, which is the inverse of the crystal's electronic permittivity, and is half way between at 0.4 Å.", "Its levels in DD-RSH-CAM aren't settled, since at a charge of +1 a carrier has a wide orbital, which in so small a cell gains up to 0.2 eV too much by exchange with itself.", "Counting from the valence-band top, the study from r²SCAN's energies, in HSE06's gap of 1.1 eV, has (0/−1) shallow, about 0.014 eV from the valence-band top by a hydrogen-like model.", "These further numbers aren't settled. By DD-RSH-CAM's own states, at +1, 0 and −1, (+1/−1) lies 0.29 eV above the valence-band top. The energy of so spread a hole depends on the cell. At its one k-point, the perfect crystal's highest filled level lies 0.17 eV below the valence-band top, and the hole gains up to 0.22 eV by exchange with itself.", "The remaining notes are on the crystal's structure and ground state.", "Without spin–orbit coupling, a narrow gap in r²SCAN of a compound of Sb, Te, Hg or Tl can be too wide as well as too narrow."]}, "run_times": {"this_property": ["Our DFT code, r²SCAN DFPT permittivity and Born charges with their ground state (12 atoms, 72 k-points, further k-points of its own for the field's response): 67 s on 16 vCPUs (Intel Xeon).", "Our DFT code, RPA@r²SCAN dielectric matrix at one q-point with its ground state (12 atoms, 3 k-points, 1,145 empty bands, 150 eV screening cutoff): 29 s on 16 vCPUs (Intel Xeon).", "Our DFT code, DD-RSH-CAM single point (12 atoms, 70 k-points): 3.5 min on 16 vCPUs (Intel Xeon).", "Our DFT code, DD-RSH-CAM's screened stand-in single point with band energies (12 atoms, 70 k-points, bands at 5 k-points): 4.3 min on 16 vCPUs (Intel Xeon).", "Our DFT code, r²SCAN single point, 2 runs (12 atoms): 10 s (40 k-points) and 19 s (144 k-points) on 4 vCPUs (Intel Xeon).", "Our DFT code, HSE06 single point with band energies (12 atoms, 70 k-points, bands at 5 k-points): 5.9 min on 16 vCPUs (Intel Xeon).", "Our DFT code, r²SCAN single point with band energies (12 atoms, 70 k-points, bands at 4 k-points): 11 s on 4 vCPUs (Intel Xeon).", "Our DFT code, r²SCAN DFPT Γ-point phonons, permittivity and Born charges with their ground state (12 atoms, 72 k-points, further k-points of its own for the field's response): 58 s on 16 vCPUs (AMD EPYC).", "Our DFT code, r²SCAN DFPT Γ-point phonons with their ground state (12 atoms, 336 k-points): 74 s on 16 vCPUs (Intel Xeon).", "pydefect, finite-size charge corrections, 12 runs: 2 s each on 4 vCPUs, summing to 24 s.", "Its runs, timed or not, include those on the perfect crystal, and the semilocal search for the defect's structures."]}}